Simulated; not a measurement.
{"formula": "LaFeO3", "space_group": "Pnma", "property": "relaxed structure and ground state", "method": {"name": "rev-vdW-DF2", "program": "VASP 6.6.1", "in_general": "The crystal is relaxed with density functional theory in VASP, a plane-wave PAW code, using rev-vdW-DF2, a nonlocal van der Waals functional, with spin. DFT starts from a learned potential's guess (PET-MAD or PET-OMat) where that lies near the starting structure, and from the starting structure too where the guess goes far. A few collinear magnetic orders are tried wherever a moment survives, and the relaxation keeps the starting symmetry unless such an order lowers it. All this is at 0 K, for perfectly ordered crystals, without zero-point energy, spin–orbit coupling or a Hubbard U. VASP gives the energies, forces and stresses, and our own optimiser moves the atoms and the cell, with the stress corrected for the finite cutoff.", "caveats": ["This functional's exchange is a GGA's, which makes a magnetic insulator's gap far too narrow, or closes it. In our test rev-vdW-DF2 gave NiCl₂ 1.0 eV, where HSE06 gave 4.2.", "The ground state's runs didn't search the filling of the open d or f shell, so a state of lower energy, perhaps with a gap, may have been missed."]}, "notes": ["This functional's exchange is a GGA's, which makes a magnetic insulator's gap far too narrow, or closes it. In our test rev-vdW-DF2 gave NiCl₂ 1.0 eV, where HSE06 gave 4.2."], "structure": {"cell": {"a": 5.43, "b": 7.693, "c": 5.477}, "sites": [["La", "4c", 0.0166, 0.25, 0.4969], ["Fe", "4a", 0, 0, 0], ["O", "4c", 0.4971, 0.25, 0.5565], ["O", "8d", 0.2313, 0.5298, 0.7315]], "relaxed_in": "rev-vdW-DF2", "starting_structure": "a measured one from the Crystallography Open Database", "before_relaxation": {"space_group": "Pnma", "cell": {"a": 5.565, "b": 7.852, "c": 5.555}, "sites": [["La", "4c", 0.0289, 0.25, 0.4933], ["Fe", "4a", 0, 0, 0], ["O", "4c", 0.486, 0.25, 0.5741], ["O", "8d", 0.2173, 0.5394, 0.7182]]}}, "values": {"volume_Å3_per_atom": 11.44, "density_g_per_cm3": 7.05, "formation_energy_eV_per_atom": -2.587, "band_gap_eV": 0.0, "magnetic_order": "ferromagnetic", "net_spin_moment_μB_per_formula_unit": 2.99, "largest_atomic_spin_moment_μB": 2.48}, "measured": ["Measured at 275 K: a = 5.565 Å, b = 7.852 Å and c = 5.555 Å (Dixon et al., Journal of Solid State Chemistry, 2015; COD 1561805). The relaxed volume is 5.7% smaller. In the measured cell, the relaxed fractional coordinates put every atom within 0.14 Å of its measured place."], "notes_on_the_results": {"notes": ["Relaxed LaFeO₃: space group Pnma, 20 atoms in the primitive cell, 11.44 Å³ per atom, 7.05 g/cm³", "Neighbours: La has 12 O at 2.45 to 3.04 Å [distorted LaO₁₂ cuboctahedron]. Fe has 6 O at 1.95 Å [FeO₆ octahedron]. O1 has 2 Fe at 1.95 Å (162° apart) and 4 La at 2.45 to 3.03 Å. O2 has 2 Fe at 1.95 Å (164° apart) and 4 La at 2.50 to 3.04 Å. The shortest La–Fe distance is 3.25 Å, La–La 3.83 Å and Fe–Fe 3.85 Å.", "Formation energy: −2.587 eV per atom, from double hcp La (space group P6_3/mmc), ferromagnetic bcc Fe (space group Im-3m) and O₂ molecules.", "Magnetism: ferromagnetic, with a net moment of 2.99 μB per formula unit (μ₀M = 0.608 T). The pairs that O bridges at over 140° are Fe–O–Fe at 3.85 Å (162 to 164°). The moments within atomic spheres, whose radii are about 0.4 of each atom's shortest bond and so grow with it, are Fe 2.48, O1 0.09, O2 0.08 μB.", "This is the lowest state found from 22 collinear starts (one more did not converge). On the structure relaxed from parallel spins, rougher runs with fewer k-points give the states these energies in meV per Fe, by the share of Fe–Fe pairs that are opposed: parallel, 0; 1/6 at 3.86 Å and 2/5 at 5.45 Å, +43; 1/3 at 3.86 Å and 2/5 at 5.45 Å, +63; 1/3 at 3.86 Å and 3/5 at 5.45 Å, +64; all at 3.86 Å and none at 5.45 Å (3.4 μB on Fe), +154. With each relaxed and with the full k-points, the best other state lies 21 meV per Fe higher. The best other state turns over less often than the simplest orders do, as with two layers up and two down, or unevenly, as with one spin in four. The lowest of those simplest orders lies at +78 meV per Fe with the full k-points. The list leaves out further states, from +102 up.", "Band gap (rev-vdW-DF2): none, so it is a metal. The density of states at the Fermi level, averaged over about 0.1 eV, is 0.54 per eV per atom. Its spin polarisation is 65%, in favour of the minority spin."]}, "run_times": {"this_calculation": ["VASP, rev-vdW-DF2 single point, 31 runs: from 81 s (20 atoms, 24 k-points, spin-polarised, light settings) to 3.3 h (40 atoms, 32 k-points, spin-polarised, light settings) on 32 vCPUs, summing to 14 h.", "The learned potential PET-OMat, finite-difference Hessian to precondition DFT's relaxation, 14 runs: from 9 s (20 atoms) to 19 s (40 atoms) on 4 vCPUs, summing to 3.4 min.", "VASP, rev-vdW-DF2 relaxation, 14 runs (spin-polarised): from 15 min (20 atoms, 96 k-points, 3 steps) to 3.7 h (40 atoms, 50 k-points, 8 steps) on 32 vCPUs, summing to 21 h.", "VASP, rev-vdW-DF2 single point, unfinished (80 atoms, 16 k-points, spin-polarised, light settings): 10 h on 32 vCPUs (Intel Xeon).", "VASP, rev-vdW-DF2 single point with band energies (20 atoms, 240 k-points, bands at 116 k-points, spin-polarised): 34 min on 32 vCPUs (AMD EPYC).", "Together these used 1478 vCPU-hours."]}}